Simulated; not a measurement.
{"formula": "Ti2V2O7", "space_group": "P1", "property": "lattice thermal conductivity", "of": {"temperature_K": 600}, "method": {"name": "the phonons' Boltzmann equation by relaxation times, with three-phonon and isotope scattering but none by spins, and wave-like tunnelling between branches, on forces from r²SCAN+U", "program": "The DFT code and phono3py 4.13, with our own scripts for the force constants", "known_error": "In our tests near 300 K, some in PBEsol, crystals that were too anharmonic for this method or had imaginary modes came out at 0.3 to 4 times the measured value."}, "notes": ["The crystal is taken as perfectly ordered, and any mixing of its elements on one kind of site, as in a solid solution, would usually lower the conductivity, and greatly if their masses differ widely.", "The forces are those of the ferromagnetic state that was calculated, at 0 K. Heat that the spins carry is left out, and so is their scattering of phonons. That scattering would lower the lattice's part, above all where the spins are disordered. In our test at 300 K, MnF₂, MnO and MnTe, and NiO and Fe₂O₃ with a U, came out at 0.7 to 1.4 times their measured conductivities, but Cr₂O₃ at 3.4 times.", "An element's sites are numbered in the order in which the structure lists them.", "Wavevectors q are in the reciprocal axes of the conventional cell.", "The remaining notes are on the crystal's structure and ground state.", "In our tests on oxides, the gap in r²SCAN with a U missed measured ones by 0.5 eV on average, and was about as often too wide as too narrow.", "r²SCAN+U can choose the wrong magnetic order, or give one to a crystal that really has none.", "With a U, an order of the d orbitals can distort a crystal far more than it really does."], "caution": "Some of these results are doubtful; see the notes after them.", "values": {"conductivity_W_per_m_K": null}, "structure": {"cell": {"a": 5.086, "b": 5.223, "c": 5.331, "alpha": 103.14, "beta": 103.51, "gamma": 92.72}, "sites": [["Ti", "1a", 0, 0, 0], ["Ti", "1a", 0.0188, 0.2503, 0.5436], ["V", "1a", 0.4654, 0.8149, 0.5677], ["V", "1a", 0.5639, 0.4347, 0.9595], ["O", "1a", 0.1564, 0.9667, 0.3453], ["O", "1a", 0.2721, 0.5358, 0.6795], ["O", "1a", 0.2752, 0.1013, 0.8558], ["O", "1a", 0.5174, 0.6393, 0.2585], ["O", "1a", 0.7404, 0.1508, 0.6942], ["O", "1a", 0.7805, 0.699, 0.8377], ["O", "1a", 0.8527, 0.2796, 0.2024]], "relaxed_in": "r²SCAN+U (U = 1.4 eV on Ti and 1 eV on V)", "starting_structure": "a calculated one from the Alexandria database"}, "ground_state": {"method": "r²SCAN+U", "program": "dft", "energy_above_hull_meV_per_atom": 86, "magnetic_order": "ferromagnetic", "kind_of_order_is_decided_in_this_method": false}, "notes_on_the_results": {"notes": ["The conductivity isn't settled, since the fitted force constants give imaginary phonons, among them one of 21i cm⁻¹ at q = (0, 0, 1/2) (in the Brillouin zone of P1), with 58% of its kinetic energy on O (15% on O4 and 14% on O6) and 36% on Ti (22% on Ti2 and 14% on Ti1), so the crystal may be unstable at 0 K in this method, though the error from the fit or the k-points can be as large in a soft mode.", "With the imaginary modes simply left out, phono3py gives 2.7 W/(m K) at 600 K, as a mean over directions, with principal values from 2.2 to 3.6. That is by relaxation times and tunnelling, and without four-phonon scattering. It may be far off, and counts as no value. In our test in DFT, five real crystals with modes of up to 110i cm⁻¹ came out at 0.3 to 1.9 times their measured conductivities.", "A separate calculation of its harmonic spectrum, by frozen waves, found no imaginary mode at its own wavevectors.", "The remaining notes are on the crystal's structure and ground state.", "The crystal's relaxation began in space group P-1 with 11 atoms in the primitive cell, and didn't keep that symmetry.", "The magnetic order is undecided, since the lowest states are too close to rank with confidence.", "The gap depends on the order: in r²SCAN+U and on the same k-points, another state, with opposed spins and no net moment, has a gap that is 0.15 eV wider."]}, "run_times": {"this_property": ["Drawing of randomly displaced supercells: 3 s on 4 vCPUs (Intel Xeon).", "r²SCAN+U single point, 300 runs (spin-polarised): from 16 s (44 atoms, 12 k-points) to 1.7 min (55 atoms, 36 k-points) on 16 vCPUs (AMD EPYC), summing to 2.7 h.", "PBEsol+U single point, 4 runs (11 atoms, spin-polarised): from 7 s (48 k-points, light settings) to 22 s (96 k-points) on 4 vCPUs (AMD EPYC), summing to 56 s.", "PBEsol+U single point (11 atoms, 384 k-points, spin-polarised): 18 s on 16 vCPUs (AMD EPYC).", "PBEsol+U search for the lowest filling of the orbitals, 2 runs (11 atoms, 18 k-points, spin-polarised, light settings): 5 to 21 s each on 4 vCPUs (AMD EPYC).", "PBEsol+U relaxation, 2 runs (11 atoms, spin-polarised): 25 s (320 k-points, 2 steps) and 32 s (144 k-points, 8 steps) on 16 vCPUs (AMD EPYC).", "PBEsol+U single point with band energies, 2 runs (11 atoms, 320 k-points, spin-polarised): 19 s (bands at 14 k-points) and 31 s (bands at 486 k-points) on 16 vCPUs (AMD EPYC).", "PBEsol+U DFPT permittivity and Born charges with their ground state (11 atoms, 180 k-points, further k-points of its own for the field's response, spin-polarised): 84 s on 16 vCPUs (AMD EPYC).", "phono3py, harmonic phonons, after a fit of force constants to given forces (11 atoms, 891 q-points): 13 min on 16 vCPUs (AMD EPYC).", "phono3py, phonon Boltzmann transport by relaxation times with three-phonon scattering, after a fit of force constants to given forces (11 atoms, 891 q-points): 21 min on 16 vCPUs (AMD EPYC).", "Together these used 53 vCPU-hours."]}}